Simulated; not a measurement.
{"formula": "La2Si2O7", "space_group": "P-1", "property": "relaxed structure and formation energy", "method": {"name": "r²SCAN", "program": "dft", "known_error": "On oxides and halides in our tests, it missed measured formation enthalpies by 0.07 eV per atom and volumes by 1% on average. Its competing phases and elements may have used any of our builds. Put on one zero, their energies agreed within 0.13 meV per atom in nine of ten, but about one magnetic run in fifty ended in another state."}, "notes": ["The hull is built from a list of measured and predicted phases of these elements, in the same method. Most of those were relaxed by a learned potential and then loosely by DFT, which in a few left the potential's cell as it was.", "A label such as La1 counts that element's sites, in the structure's order.", "A crystal with this formula and space group has been made, but this one began from another, predicted structure, and needn't have the same arrangement of atoms.", "The formation energy is relative to double hcp La, diamond Si and O₂ molecules.", "The gap in r²SCAN is typically 20 to 30% too narrow, by our tests."], "structure": {"cell": {"a": 6.857, "b": 6.949, "c": 12.534, "alpha": 86, "beta": 90.03, "gamma": 89.63}, "sites": [["La", "2i", 0.0531, 0.17, 0.1201], ["La", "2i", 0.12, 0.4157, 0.3621], ["La", "2i", 0.3499, 0.6763, 0.1004], ["La", "2i", 0.3573, 0.2457, 0.629], ["Si", "2i", 0.1457, 0.3457, 0.8832], ["Si", "2i", 0.155, 0.8738, 0.3921], ["Si", "2i", 0.3731, 0.7587, 0.5962], ["Si", "2i", 0.4888, 0.8227, 0.8215], ["O", "2i", 0.0019, 0.5027, 0.8196], ["O", "2i", 0.0076, 0.8287, 0.078], ["O", "2i", 0.0229, 0.2663, 0.5645], ["O", "2i", 0.0843, 0.07, 0.3274], ["O", "2i", 0.2293, 0.5818, 0.6187], ["O", "2i", 0.2447, 0.4045, 0.9941], ["O", "2i", 0.2933, 0.7328, 0.3235], ["O", "2i", 0.2916, 0.9172, 0.5001], ["O", "2i", 0.3092, 0.7836, 0.9027], ["O", "2i", 0.3229, 0.276, 0.81], ["O", "2i", 0.368, 0.0146, 0.136], ["O", "2i", 0.3742, 0.3606, 0.2052], ["O", "2i", 0.3962, 0.8954, 0.6986], ["O", "2i", 0.4216, 0.3234, 0.4436]], "relaxed_in": "r²SCAN", "before_relaxation": {"source": "a calculated one from the Open Quantum Materials Database", "space_group": "P-1", "cell": {"a": 6.825, "b": 6.891, "c": 12.455, "alpha": 85.68, "beta": 89.86, "gamma": 89.23}, "sites": [["La", "2i", 0.0509, 0.1681, 0.1203], ["La", "2i", 0.121, 0.4114, 0.3618], ["La", "2i", 0.3467, 0.674, 0.1007], ["La", "2i", 0.3678, 0.2649, 0.6295], ["Si", "2i", 0.1484, 0.3467, 0.8835], ["Si", "2i", 0.1476, 0.8727, 0.3891], ["Si", "2i", 0.37, 0.7684, 0.5963], ["Si", "2i", 0.488, 0.8283, 0.8213], ["O", "2i", 0.0024, 0.5054, 0.8187], ["O", "2i", 0.006, 0.8301, 0.0786], ["O", "2i", 0.0296, 0.2691, 0.5639], ["O", "2i", 0.0735, 0.071, 0.323], ["O", "2i", 0.2244, 0.5911, 0.6235], ["O", "2i", 0.246, 0.4049, 0.9962], ["O", "2i", 0.2857, 0.73, 0.3182], ["O", "2i", 0.2913, 0.922, 0.4948], ["O", "2i", 0.306, 0.7859, 0.9029], ["O", "2i", 0.3301, 0.2771, 0.8108], ["O", "2i", 0.3668, 0.0122, 0.1326], ["O", "2i", 0.3769, 0.3586, 0.2088], ["O", "2i", 0.3969, 0.9111, 0.6971], ["O", "2i", 0.427, 0.3304, 0.4422]]}}, "values": {"formation_energy_eV_per_atom": -3.473, "energy_above_hull_meV_per_atom": 17, "cohesive_energy_eV_per_atom": 6.84, "band_gap_eV": 5.19, "gap_is_direct": false, "least_direct_gap_eV": 5.23, "density_g_per_cm3": 4.97, "volume_Å3_per_atom": 13.54, "magnetic_order": "none", "dimensions_of_bonding": 3, "is_polar": false, "nearest_neighbours_Å": {"Si–O": 1.59, "La–O": 2.3}, "neighbours": {"La1 and La2": "8 O at 2.37 to 2.82 Å [more O from 3.57 Å]", "La3": "9 O at 2.43 to 3.09 Å", "La4": "7 O (6 at 2.30 to 2.54 and 1 at 2.92 Å) [1 more O at 3.15 Å]", "Si1, Si2, Si3 and Si4": "4 O at 1.59 to 1.71 Å [SiO₄ tetrahedron, angles 102 to 118°]", "O1, O6 and O7": "1 Si at 1.63 to 1.64 Å and 3 La (2 at 2.45 to 2.56 and 1 at 2.87 to 3.09 Å)", "O2, O3 and O12": "1 Si at 1.63 to 1.66 Å and 3 La at 2.43 to 2.82 Å", "O4, O5, O9, O10, O11 and O14": "1 Si at 1.59 to 1.62 Å and 2 La at 2.30 to 2.65 Å", "O8": "2 Si at 1.67 and 1.69 Å (128° apart) and 1 La at 2.92 Å", "O13": "2 Si at 1.66 and 1.71 Å (126° apart) and 1 La at 2.54 Å"}, "shortest_distances_of_other_pairs_Å": {"Si–Si": 3.0, "La–Si": 3.2, "La–La": 3.61}, "lowest_mixture_of_other_formulas": [{"formula": "La2SiO5", "space_group": "P2_1/c", "share_of_atoms": 0.727, "formation_energy_eV_per_atom": -3.604, "structure_is_from": "the Materials Project"}, {"formula": "SiO2", "space_group": "P3_221", "share_of_atoms": 0.273, "formation_energy_eV_per_atom": -3.021, "structure_is_from": "the Materials Project"}], "energy_above_that_mixture_meV_per_atom": -29}, "measured": ["Measured on La2Si2O7 (type G (pseudo-orthorhombic, P21/n), P21/c): density 4.61 g/cm³ (powder, 293 K, pycnometer).", "Measured on La2Si2O7 (type G (pseudo-orthorhombic, P21/n), P21/c): density 4.71 g/cm³ (powder, X-ray density).", "Measured on La2Si2O7 (monoclinic, P21/c): density 4.85 g/cm³.", "Measured: volume 13.17 Å³/atom (diffraction)."], "notes_on_the_results": {"notes": ["DFT reaches this structure both by itself and after a learned potential has taken the relaxation's first steps. No distortion of lower symmetry was looked for, except any that an order of spins or orbitals brings, so the crystal may be unstable against one.", "Its formula gives only the ratio of its atoms. Judged by their distances, some form SiO4 and Si3O10 groups.", "Through its 7 to 9 O, each La shares faces with 0 to 2 La, edges with 3 to 4 La and 1 to 2 Si, and corners with 1 La and 4 to 7 Si. Through its 4 O, each Si shares edges with 1 to 3 La, and corners with 4 to 7 La and 0 to 2 Si (Si–O–Si 126 to 128°).", "The crystal lies 17 meV per atom above another structure of this formula, in space group P4_1. That structure has a formation energy of −3.490 eV per atom and 13.3 Å³ per atom, and is listed with 88 atoms in its primitive cell. On its own mesh of k-points, that structure's gap is 5.4 eV in r²SCAN. The Materials Project or the COD lists a sample in that space group.", "No moments survive from a start with parallel spins.", "The band gap is indirect, from a point near k = (−0.09, 0.33, 0.5) to the zone-boundary point k = (0, 0, 0.5). The least direct gap lies at a point near k = (0.03, 0.15, 0.32). Here k is in the reciprocal axes of the conventional cell."]}, "run_times": {"relaxation_and_ground_state": ["The learned potential PET-MAD, first guess at the structure, which DFT may not use (44 atoms): 24 s on 4 vCPUs (AMD EPYC).", "r²SCAN single point, 3 runs (44 atoms): from 16 s (16 k-points, spin-polarised) to 26 s (64 k-points) on 16 vCPUs (AMD EPYC), summing to 60 s.", "r²SCAN relaxation, 2 runs (44 atoms, 7 steps): 14 s (12 k-points) and 21 s (16 k-points) on 16 vCPUs (AMD EPYC).", "r²SCAN single point with band energies, 3 runs (44 atoms, 16 k-points): from 13 s (bands at 15 k-points) to 34 s (bands at 95 k-points) on 16 vCPUs (AMD EPYC), summing to 70 s.", "Together these used 46 vCPU-minutes."]}}